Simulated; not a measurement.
{"formula": "NiRuIr4", "space_group": "Pmmm", "property": "relaxed structure and formation energy", "method": {"name": "r²SCAN", "program": "our DFT code", "known_error": "On magnetic metals in our tests, it missed measured formation enthalpies by 0.08 eV per atom and volumes by 2% on average. Its competing phases and elements may have used any of our builds. Put on one zero, their energies agreed within 0.13 meV per atom in nine of ten, but about one magnetic run in fifty ended in another state."}, "notes": ["A learned potential took the relaxation's first steps, and DFT finished it. No distortion of lower symmetry was looked for, except any that an order of spins or orbitals brings, so the crystal may be unstable against one.", "The values with spin–orbit coupling rest on a further run, with no atom moved and the spins started along c. All the others leave it out. In our tests on six compounds, our DFT code and VASP differed by 0.01 eV per atom on average in the coupling's effect on the formation energy.", "The hull is built from a list of measured and predicted phases of these elements, in the same method. Most of those were relaxed by a learned potential and then loosely by DFT, which in a few left the potential's cell as it was.", "In our tests the cohesive energies of 22 transition metals missed by 0.4 eV per atom on average, and a compound carries its elements' errors in proportion.", "The states at the Fermi level are averaged over about 0.1 eV.", "A label such as Ir1 counts that element's sites, in the structure's order.", "The formation energy is relative to ferromagnetic fcc Ni, hcp Ru and fcc Ir.", "Our list of phases has no other structure of this formula, so none was compared."], "caution": "Some of these results are doubtful; see the notes after them.", "values": {"formation_energy_eV_per_atom": 0.005, "energy_above_hull_meV_per_atom": 39, "cohesive_energy_eV_per_atom": 6.57, "band_gap_eV": 0.0, "states_at_fermi_level_per_eV_per_atom": 0.98, "unenhanced_sommerfeld_coefficient_mJ_per_K2_per_mol_of_atoms": 2.32, "density_g_per_cm3": 18.98, "volume_Å3_per_atom": 13.54, "magnetic_order": "antiferromagnetic", "kind_of_order_is_decided_in_this_method": false, "net_moment_μB_per_formula_unit": 0.0, "formation_energy_with_spin_orbit_eV_per_atom": -0.007, "band_gap_with_spin_orbit_eV": 0.0, "states_at_fermi_level_with_spin_orbit_per_eV_per_atom": 0.98, "dimensions_of_bonding": 3, "is_polar": false, "nearest_neighbours_Å": {"Ir–Ir": 2.57, "Ni–Ir": 2.64, "Ru–Ir": 2.69}, "neighbours": {"Ni": "10 Ir (2 at 2.64 and 8 at 2.65 Å) and 2 Ni at 2.70 Å [cuboctahedron]", "Ru": "10 Ir (8 at 2.69 and 2 at 2.70 Å) and 2 Ru at 2.70 Å [cuboctahedron]", "Ir1": "1 Ni at 2.64 Å, 7 Ir (4 at 2.68 and 3 at 2.70 Å) and 4 Ru at 2.69 Å [cuboctahedron]", "Ir2": "7 Ir (1 at 2.57, 4 at 2.68 and 2 at 2.70 Å), 4 Ni at 2.65 Å and 1 Ru at 2.70 Å [cuboctahedron]"}, "lowest_mixture_of_other_formulas": [{"formula": "RuIr5", "space_group": "Cmmm", "share_of_atoms": 0.5, "formation_energy_eV_per_atom": -0.038, "structure_is_from": "Alexandria"}, {"formula": "NiIr", "space_group": "I4_1/amd", "share_of_atoms": 0.333, "formation_energy_eV_per_atom": -0.021, "structure_is_from": "Alexandria"}, {"formula": "RuIr", "space_group": "Pmma", "share_of_atoms": 0.167, "formation_energy_eV_per_atom": -0.052, "structure_is_from": "our own calculations"}], "energy_above_that_mixture_meV_per_atom": 39}, "structure": {"cell": {"a": 2.696, "b": 3.78, "c": 7.973}, "sites": [["Ni", "1a", 0, 0, 0], ["Ru", "1h", 0.5, 0.5, 0.5], ["Ir", "2q", 0, 0, 0.3305], ["Ir", "2t", 0.5, 0.5, 0.1614]], "relaxed_in": "r²SCAN", "before_relaxation": {"source": "a calculated one from the Alexandria database", "space_group": "Pmmm", "cell": {"a": 2.723, "b": 3.806, "c": 8.054}, "sites": [["Ni", "1a", 0, 0, 0], ["Ru", "1h", 0.5, 0.5, 0.5], ["Ir", "2q", 0, 0, 0.3299], ["Ir", "2t", 0.5, 0.5, 0.1621]]}}, "notes_on_the_results": {"notes": ["The magnetic order is undecided, since the lowest states are too close to rank with confidence. Only some starts reach its moments, and DFT often gives such a metal moments that the real one lacks, so this one's may not be real.", "The moments vanish in a run with spin–orbit coupling, so the magnetic order that is given may exist only without it."]}, "run_times": {"relaxation_and_ground_state": ["The learned potential PET-OMat, first guess at the structure, which DFT may not use (6 atoms): 9 s on 4 vCPUs (AMD EPYC).", "Our DFT code, r²SCAN single point, 17 runs (6 atoms): from 9 s (528 k-points, light settings) to 32 s (528 k-points, spin-polarised, light settings) on 4 vCPUs (AMD EPYC), summing to 5.6 min.", "Our DFT code, r²SCAN single point, 8 runs (12 atoms, spin-polarised): from 10 s (288 k-points, light settings) to 39 s (720 k-points) on 16 vCPUs, summing to 2.1 min.", "Our DFT code, r²SCAN relaxation, 4 runs: from 12 s (6 atoms, 1,440 k-points, 3 steps) to 35 s (12 atoms, 720 k-points, spin-polarised, 4 steps) on 16 vCPUs (AMD EPYC), summing to 77 s.", "Our DFT code, r²SCAN single point with band energies (12 atoms, 720 k-points, bands at 229 k-points, spin-polarised): 49 s on 16 vCPUs (AMD EPYC).", "Our DFT code, r²SCAN single point with density of states (12 atoms, 135 k-points, 1,080-point k-mesh for the density of states, spin-polarised): 23 s on 16 vCPUs (AMD EPYC).", "Our DFT code, r²SCAN+SOC single point with density of states, 2 runs (12 atoms, 135 k-points, 1,080-point k-mesh for the density of states): 63 s to 1.7 min each on 16 vCPUs (AMD EPYC).", "Our DFT code, r²SCAN+SOC single point with density of states (12 atoms, 135 k-points, 1,080-point k-mesh for the density of states): 14 min on 16 vCPUs (AMD EPYC).", "Together these used 6.0 vCPU-hours."]}}